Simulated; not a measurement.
{"formula": "Tl2ScPuS4", "space_group": "P2/m", "property": "a calculation that gave no result", "of": {"calculation": "an absorption spectrum", "settings": {"gap": "HSE06", "wavelength": 589, "thickness": 500}}, "method": {"name": "an absorption spectrum, for the crystal as relaxed in r²SCAN+rVV10", "program": "dft"}, "notes": ["The remaining notes are on the crystal's structure and ground state.", "A partly filled 5f shell has several states in r²SCAN, and a calculation can end in one that is up to 0.1 eV per atom above the lowest, with another gap and another ranking of the magnetic orders.", "With moments on an open 5f shell, the gap in r²SCAN+rVV10 was typically one to two thirds of HSE06's in our tests, both without spin–orbit coupling, which may narrow them.", "With spin–orbit coupling a gap in r²SCAN+rVV10 is usually too narrow, so it needn't be nearer the real one than the gap without.", "r²SCAN+rVV10 can choose the wrong magnetic order, or give one to a crystal that really has none."], "caution": "The crystal's structure or ground state is in some doubt; see the notes after the results.", "structure": {"cell": {"a": 6.862, "b": 3.922, "c": 7.723, "beta": 106.69}, "sites": [["Tl", "1a", 0, 0, 0], ["Tl", "1e", 0.5, 0.5, 0], ["Sc", "1f", 0, 0.5, 0.5], ["Pu", "1g", 0.5, 0, 0.5], ["S", "2m", 0.2151, 0, 0.6923], ["S", "2n", 0.2493, 0.5, 0.301]], "relaxed_in": "r²SCAN+rVV10", "starting_structure": "a calculated one from the Alexandria database"}, "ground_state": {"method": "r²SCAN+rVV10", "program": "dft", "energy_above_hull_meV_per_atom": 19, "magnetic_order": "antiferromagnetic"}, "notes_on_the_results": {"notes": ["It stopped with an error.", "The remaining notes are on the crystal's structure and ground state.", "The ground state's moments on plutonium are the spins alone, without the orbital moments that spin–orbit coupling brings. The real moments on plutonium, and their order, may be quite different, or they may vanish."]}, "run_times": {"this_calculation": ["The DFT code, check of an input that wasn't run, unfinished: 1 s on 16 vCPUs (AMD EPYC)."]}}